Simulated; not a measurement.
{"title": "On SrF₂(111), one Sr atom takes 1 dmae in exchange for the surface's halide", "sort": "ligand exchange", "process": "A model of a step in thermal atomic layer etching. Materials and reagents are varied systematically, so this pair needn't be a known or workable etch.", "surface": "SrF₂(111). The reacting atom is one of the top Sr atoms, chosen for its low coordination. It starts with 7 F as neighbours, of which no F is terminal.", "notation": "Each energy is that of its equation's right side less the left, so it's negative where energy is released. What isn't in square brackets is a gas. dmae is 2-dimethylaminoethoxide.", "series": [{"series": "On fluorides and fluorinated surfaces, a metal atom takes 1 dmae in exchange for the surface's halide", "what_changes": "the surface", "here": "SrF₂(111)"}, {"series": "On the (111) face of a fluorite difluoride, a metal atom takes 1 dmae in exchange for the surface's halide", "what_changes": "the compound", "here": "SrF₂"}, {"series": "On SrF₂(111), one Sr atom takes 1 of an anionic ligand in exchange for the surface's halide", "what_changes": "the ligand", "here": "dmae"}, {"series": "On SrF₂(111), one Sr atom takes one dmae after another", "what_changes": "their number", "here": 1}], "method": {"slab": "The slab was cut from the crystal, at r²SCAN+rVV10's lattice, as a stoichiometric and nonpolar one whose ending the learned potential PET-MAD chose. Both its sides were relaxed in r²SCAN+rVV10 before its lowest atoms were held. For this record DFT relaxed all but the 18 held atoms of the slab's 81 (Sr₂₇F₅₄), in a periodic cell of 12.23 by 12.23 Å at 60° (1.29 nm²) that is 27.5 Å high.", "dft": "Plane-wave PAW DFT in our DFT code, with a cutoff of 570 eV (around which the plane waves fade out), the Γ point alone, Gaussian smearing of 0.02 eV and a dipole correction. Each gas is one molecule in a box, at the same cutoff. Structures were converged on r²SCAN+rVV10's own forces, to 0.03 eV/Å unless a doubt says otherwise, by our optimiser, in which a learned potential only chooses the next point. Each energy is then a single point with a search for lower electronic states, magnetic ones included. The values in HSE06-D3(BJ), rev-vdW-DF2, RPBE and ωB97M-V are such single points on r²SCAN+rVV10's structures, and not those methods' own minima or saddles. RPBE has no dispersion term, so can put a state that dispersion binds, as it does a large adsorbed molecule, far too high.", "search": "Each changed surface was searched with the potential PET-MAD-S 1.6, learned from r²SCAN without spin, with D3(BJ) added, in 144 to 480 relaxations from random starts, short hot dynamics, ligands placed anew and hops of anions. Only forms in which every ligand is whole and bonded to the reacting atom, and no other metal atom has moved by over 1.6 Å, were counted. Those counts include a deeper search, from new starts and with more moves of anions, for the surface without its Sr atom and 2 F. The vacancy was also searched without the limit on moves, which gained 0.1 eV at most. Molecules' shapes and spins were searched with the learned potential OrbMol-v2. DFT relaxed the lowest one or few of each, and its own lowest is given. A lower form may exist.", "crystal": "The bulk crystal is SrF₂ in the space group Fm-3m, relaxed in r²SCAN+rVV10, with a 6×6×6 mesh of k-points."}, "known_errors": ["This sort missed our check against the temperatures at which chlorosilanes and TiCl₄ begin to etch fluoride powders, which tests only an order. Over 17 cases, the energy of an atom's whole removal from one flat face in r²SCAN+rVV10 put 28 of 38 like pairs (74%) in the measured order, where the mark was 75% and chance gives 50%. Those cases rest on seven slabs, and no other ligand or sort of surface was tested.", "A search with twice the effort and another seed led DFT to a form of one of the changed surfaces over 0.1 eV lower in 11 of 46 repeated cases (by up to 1.33 eV). Those repeats were made without any deeper search. On halides, slabs with 1.5 to 2.1 times the atoms changed 12 cases' energies by 0.076 eV on average (2.1% of their mean size), and by at most 0.22. VASP, on the same structures and where it found the same total moments, changed 26 cases' energies by 0.035 eV on average (1.3% of their mean size), and by at most 0.18. A finer k-mesh changed 24 cases' energies by 0.007 eV on average (0.2% of their mean size), and by at most 0.08.", "With two or more ligands on the atom, one search alone can miss a far lower form. ", "Molecules and crystals passed our check of the changes between like cases, against measured or tabulated enthalpies, which include the vibrations that these energies lack. r²SCAN+rVV10's mean errors, with their shares of the enthalpies' mean size, were 0.17 eV (5%) for 19 sublimations of halides, 0.10 eV (9%) for 13 gaseous dimers and adducts, 0.31 eV (33%) for 9 gas reactions that each exchange two to four F for Cl (half of it from InF₃ alone) and 0.33 eV (35%) for 4 reactions that form gaseous acetylacetonates. In the first two groups its values mostly lie above the enthalpies. On r²SCAN+rVV10's structures the four shares were 4, 8, 50 and 52% in HSE06-D3(BJ); 11, 10, 39 and 46% in rev-vdW-DF2; 43, 42, 41 and 53% in RPBE; 4, 5, 35 and 24% in ωB97M-V.", "Energies are electronic ones, extrapolated to no smearing, with no zero-point, thermal or entropy terms and no spin–orbit coupling. They hold for this slab and coverage, and the slab's size wasn't varied for this case.", "These are differences between minima. No barrier was calculated, nor any decomposition of the ligands, and each gas is the one written molecule, though some would condense or form larger ones."], "values": [{"quantity": "energy to take up the last ligand from its acid", "definition": "[the starting surface] + Hdmae → [the surface with 1 dmae on its Sr atom and 1 F fewer] + HF", "eV": {"r²SCAN+rVV10": 0.37, "HSE06-D3(BJ)": 0.21, "rev-vdW-DF2": 0.39, "RPBE": 1.03, "ωB97M-V": 0.34}, "agreement": "The 4 methods with dispersion agree on the sign, and span 0.18 eV, or 49% of r²SCAN+rVV10's value. RPBE, without dispersion, has the same sign as r²SCAN+rVV10."}, {"quantity": "energy for the atom to leave with its ligands", "definition": "[the surface with 1 dmae on its Sr atom and 1 F fewer] → [the surface without its Sr atom and 2 F] + SrF(dmae)", "eV": {"r²SCAN+rVV10": 6.69, "HSE06-D3(BJ)": 6.72, "rev-vdW-DF2": 6.12, "RPBE": 4.53, "ωB97M-V": 6.82}, "agreement": "The 4 methods with dispersion agree on the sign, and span 0.70 eV, or 10% of r²SCAN+rVV10's value. RPBE, without dispersion, has the same sign as r²SCAN+rVV10."}, {"quantity": "energy for the atom to leave as its plain halide", "definition": "[the starting surface] → [the surface without its Sr atom and 2 F] + SrF₂", "eV": {"r²SCAN+rVV10": 6.8, "HSE06-D3(BJ)": 6.65, "rev-vdW-DF2": 6.22, "RPBE": 5.05, "ωB97M-V": 6.88}, "agreement": "The 4 methods with dispersion agree on the sign, and span 0.66 eV, or 10% of r²SCAN+rVV10's value. RPBE, without dispersion, has the same sign as r²SCAN+rVV10."}, {"quantity": "energy of the whole removal from this site", "definition": "[the starting surface] + Hdmae → [the surface without its Sr atom and 2 F] + SrF(dmae) + HF", "eV": {"r²SCAN+rVV10": 7.06, "HSE06-D3(BJ)": 6.93, "rev-vdW-DF2": 6.51, "RPBE": 5.56, "ωB97M-V": 7.16}, "agreement": "The 4 methods with dispersion agree on the sign, and span 0.65 eV, or 9% of r²SCAN+rVV10's value. RPBE, without dispersion, has the same sign as r²SCAN+rVV10."}, {"quantity": "energy of the whole removal from the bulk crystal", "definition": "[one Sr atom's share of the bulk crystal] + Hdmae → SrF(dmae) + HF", "eV": {"r²SCAN+rVV10": 4.91, "HSE06-D3(BJ)": 4.86, "rev-vdW-DF2": 4.49, "RPBE": 3.8, "ωB97M-V": 4.92}, "agreement": "The 4 methods with dispersion agree on the sign, and span 0.43 eV, or 9% of r²SCAN+rVV10's value. RPBE, without dispersion, has the same sign as r²SCAN+rVV10."}], "states": {"about": "All of these are r²SCAN+rVV10's, unless a key names another method. An atom's number is its place in the cell, and a bonded neighbour is any atom within about 1.3 times the sum of the covalent radii. A slab's gap and edges are those of the whole thin slab at its k-points, surface states and underside included, so they aren't the material's own. Where a molecule has no bound empty level, its LUMO is a state of its box. The dipole is the whole cell's, and is positive where its positive end is on top. Numbers differ from state to state. Positions are those of the reacting atom, its ligands and their bonded neighbours, or of the atoms around a vacancy, with the vacuum along +z.", "each": [{"state": "the starting surface", "formula": "Sr₂₇F₅₄", "bonded_neighbours_Å": {"Sr21": "F45 2.47, F70 2.49, F71 2.49, F65 2.49, F43 2.50, F63 2.50, F44 2.50"}, "bonds_that_tie_it_to_the_surface_Å": {"Sr21": [2.47, 2.49, 2.49, 2.49, 2.5, 2.5, 2.5]}, "bader_charges_e": {"Sr21": 1.72}, "gap_eV": {"r²SCAN+rVV10": 7.2, "HSE06-D3(BJ)": 8.32}, "band_edges_from_the_vacuum_eV": {"r²SCAN+rVV10": {"highest_filled": -8.15, "lowest_empty": -0.95}, "HSE06-D3(BJ)": {"highest_filled": -9.22, "lowest_empty": -0.9}}, "dipole_e_Å": 0.0, "positions_Å": "Sr21 10.19 3.53 13.45; F43 10.19 1.17 12.61; F44 12.23 4.70 12.61; F45 10.19 3.53 10.98; F63 8.15 4.70 12.61; F65 12.23 2.35 14.26; F70 10.19 5.88 14.25; F71 8.15 2.35 14.26"}, {"state": "the surface with 1 dmae on its Sr atom and 1 F fewer", "formula": "Sr₂₇C₄H₁₀NOF₅₃", "other_starts_relaxed_by_dft_lie_higher_by_eV": [0.0, 0.0, 0.18], "bonded_neighbours_Å": {"Sr21": "F45 2.47, F65 2.48, F63 2.49, F44 2.50, F70 2.50, F43 2.50, O81 2.55"}, "bonds_that_tie_it_to_the_surface_Å": {"Sr21": [2.47, 2.48, 2.49, 2.5, 2.5, 2.5]}, "ligands'_bonds_to_metal_atoms_Å": ["dmae: O81–Sr19 2.62, O81–Sr21 2.55, O81–Sr24 2.54, N84–Sr19 2.76"], "rise_from_its_starting_place_Å": 0.0, "bader_charges_e": {"Sr21": 1.71, "O81": -1.3, "N84": -1.06, "sum over the ligands": -0.81}, "gap_eV": {"r²SCAN+rVV10": 4.96, "HSE06-D3(BJ)": 5.68}, "band_edges_from_the_vacuum_eV": {"r²SCAN+rVV10": {"highest_filled": -5.67, "lowest_empty": -0.72}, "HSE06-D3(BJ)": {"highest_filled": -6.39, "lowest_empty": -0.72}}, "dipole_e_Å": 0.22, "positions_Å": "Sr19 6.12 3.54 13.54; Sr21 10.20 3.52 13.45; Sr24 8.16 -0.01 13.43; F43 10.19 1.17 12.59; F44 12.23 4.71 12.61; F45 10.19 3.53 10.97; F63 8.15 4.68 12.63; F65 12.23 2.35 14.27; F70 10.18 5.88 14.28; O81 8.22 2.30 14.49; C82 8.27 2.02 15.86; C83 6.94 2.29 16.56; N84 6.43 3.63 16.28; C85 7.35 4.67 16.71; C86 5.13 3.82 16.92; H87 8.51 0.95 16.07; H88 9.07 2.58 16.37; H89 6.19 1.57 16.20; H90 7.06 2.13 17.65; H91 8.27 4.63 16.13; H92 6.89 5.64 16.55; H93 7.61 4.57 17.78; H94 4.44 3.05 16.57; H95 5.20 3.78 18.02; H96 4.73 4.80 16.64"}, {"state": "Hdmae", "formula": "C₄H₁₁NO", "bonded_neighbours_Å": {"H1": "O2 0.97"}, "bader_charges_e": {"H1": 0.57, "O2": -1.14, "N5": -1.05}}, {"state": "HF", "formula": "HF", "bonded_neighbours_Å": {"H1": "F2 0.92"}, "bader_charges_e": {"H1": 0.72, "F2": -0.72}}, {"state": "the surface without its Sr atom and 2 F", "formula": "Sr₂₆F₅₂", "other_starts_relaxed_by_dft_lie_higher_by_eV": [0.28, 0.48], "bonded_neighbours_Å": {"F62": "Sr20 2.35, Sr19 2.44, Sr18 2.46", "F42": "Sr26 2.36, Sr23 2.44, Sr8 2.46", "F43": "Sr21 2.41, Sr24 2.41, Sr9 2.51", "F44": "Sr9 2.38, Sr18 2.38, Sr8 2.38", "F68": "Sr19 2.34, Sr23 2.34", "Sr20": "F62 2.35, F50 2.39, F51 2.41, F69 2.43, F52 2.46, F65 2.49", "Sr26": "F42 2.36, F50 2.38, F53 2.41, F63 2.43, F56 2.46, F65 2.48", "Sr24": "F58 2.36, F61 2.40, F43 2.41, F67 2.44, F56 2.46, F64 2.47"}, "gap_eV": {"r²SCAN+rVV10": 5.98, "HSE06-D3(BJ)": 7.01}, "dipole_e_Å": 0.24, "positions_Å": "Sr20 8.00 7.05 13.36; Sr24 8.29 14.25 13.37; Sr26 6.03 10.44 13.36; F42 4.12 11.61 12.62; F43 6.28 15.40 12.67; F44 10.20 3.54 10.73; F62 8.04 4.81 12.62; F68 7.66 2.07 14.63"}, {"state": "SrF(dmae)", "formula": "SrC₄H₁₀NOF", "bonded_neighbours_Å": {"Sr1": "F2 2.14, O3 2.23, N6 2.65, C4 3.23, C8 3.25"}, "bader_charges_e": {"Sr1": 1.63, "F2": -0.85, "O3": -1.3, "N6": -1.08}, "homo_lumo_gap_eV": {"r²SCAN+rVV10": 3.79, "HSE06-D3(BJ)": 4.23}, "positions_Å": "Sr1 6.36 8.87 9.74; F2 6.93 9.26 11.76; O3 6.92 9.97 7.89; C4 8.15 9.91 7.27; C5 8.88 8.60 7.60; N6 8.85 8.31 9.05; C7 9.43 7.00 9.32; C8 9.57 9.34 9.81; H9 8.07 9.95 6.16; H10 8.80 10.76 7.54; H11 9.93 8.63 7.23; H12 8.37 7.77 7.10; H13 10.49 6.95 9.02; H14 8.89 6.23 8.76; H15 9.37 6.78 10.39; H16 9.49 9.11 10.88; H17 10.63 9.38 9.52; H18 9.12 10.31 9.64"}, {"state": "SrF₂", "formula": "SrF₂", "bonded_neighbours_Å": {"Sr1": "F3 2.11, F2 2.11"}, "bader_charges_e": {"Sr1": 1.68, "F3": -0.84}}]}, "run_times": ["r²SCAN+rVV10 relaxation in our DFT code, with the learned potential PET-MAD choosing the steps, 11 runs (78 to 96 atoms): 25 to 128 s each on 16 vCPUs (AMD EPYC, Intel Xeon).", "r²SCAN+rVV10 single point in our DFT code, with a search for lower electronic states, 11 runs (78 to 96 atoms): 33 to 114 s each on 16 vCPUs (AMD EPYC, AMD EPYC 9755, Intel Xeon).", "search for low forms with the learned potential PET-MAD and D3(BJ), 5 runs (78 to 96 atoms): 954 to 2,594 s each on 16 vCPUs (AMD EPYC, Intel Xeon).", "search for low forms with the learned potential PET-MAD and D3(BJ) (81 atoms): 1,567 s on 32 vCPUs (AMD EPYC).", "rev-vdW-DF2 single point in our DFT code, with a search for lower electronic states, 4 runs (78 to 96 atoms): 29 to 74 s each on 16 vCPUs (AMD EPYC, AMD EPYC 9755).", "RPBE single point in our DFT code, with a search for lower electronic states, 4 runs (78 to 96 atoms): 20 to 49 s each on 16 vCPUs (AMD EPYC, AMD EPYC 9755).", "HSE06-D3(BJ) single point in our DFT code, with a search for lower electronic states, 3 runs (78 to 81 atoms): 13 to 14 s each on one H200.", "ωB97M-V single point in our DFT code, with a search for lower electronic states, 2 runs (78 to 81 atoms): 20 to 23 s each on one H200.", "HSE06-D3(BJ) single point in our DFT code, with a search for lower electronic states (96 atoms): 14 s on one H100.", "ωB97M-V single point in our DFT code, with a search for lower electronic states, 2 runs (78 to 96 atoms): 22 to 35 s each on one H100.", "search for a molecule's low forms with the learned potential OrbMol-v2, 4 runs (2 to 18 atoms): 8 to 43 s each on 8 vCPUs (AMD EPYC, Intel Xeon).", "r²SCAN+rVV10 relaxation of a molecule in our DFT code, with the learned potential OrbMol-v2 choosing the steps, 4 runs (2 to 18 atoms): 12 to 32 s each on 16 vCPUs (AMD EPYC).", "r²SCAN+rVV10 single point of a molecule in our DFT code, with a search for lower electronic states, 4 runs (2 to 18 atoms): 29 to 146 s each on 8 vCPUs (AMD EPYC, Intel Xeon).", "rev-vdW-DF2 single point of a molecule in our DFT code, with a search for lower electronic states, 4 runs (2 to 18 atoms): 18 to 65 s each on 8 vCPUs (AMD EPYC, AMD EPYC 9755).", "RPBE single point of a molecule in our DFT code, with a search for lower electronic states, 4 runs (2 to 18 atoms): 9 to 68 s each on 8 vCPUs (AMD EPYC, Intel Xeon).", "HSE06-D3(BJ) single point of a molecule in our DFT code, with a search for lower electronic states (17 atoms): 17 s on one H200.", "ωB97M-V single point of a molecule in our DFT code, with a search for lower electronic states (17 atoms): 19 s on one H200.", "HSE06-D3(BJ) single point of a molecule in our DFT code, with a search for lower electronic states, 2 runs (2 to 3 atoms): 19 to 25 s each on 8 vCPUs (AMD EPYC).", "ωB97M-V single point of a molecule in our DFT code, with a search for lower electronic states, 2 runs (2 to 3 atoms): 66 to 75 s each on 8 vCPUs (AMD EPYC).", "HSE06-D3(BJ) single point of a molecule in our DFT code, with a search for lower electronic states (18 atoms): 12 s on one H100.", "ωB97M-V single point of a molecule in our DFT code, with a search for lower electronic states (18 atoms): 27 s on one H100.", "r²SCAN+rVV10 single point of the bulk crystal in our DFT code, with a search for lower electronic states (3 atoms): 4 s on 16 vCPUs (AMD EPYC).", "rev-vdW-DF2 single point of the bulk crystal in our DFT code, with a search for lower electronic states (3 atoms): 4 s on 16 vCPUs (AMD EPYC).", "RPBE single point of the bulk crystal in our DFT code, with a search for lower electronic states (3 atoms): 3 s on 16 vCPUs (AMD EPYC).", "HSE06-D3(BJ) single point of the bulk crystal in our DFT code, with a search for lower electronic states (3 atoms): 30 s on 16 vCPUs (AMD EPYC).", "ωB97M-V single point of the bulk crystal in our DFT code, with a search for lower electronic states (3 atoms): 18 s on one H200."]}